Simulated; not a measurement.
{"formula": "Cr3Si", "space_group": "R-3c", "property": "the elastic constants, and the bulk, shear and Young's moduli, in a hybrid", "method": {"name": "small strains in a hybrid, starting from the crystal as relaxed in r²SCAN0", "program": "dft", "run_in": "r²SCAN0", "by_quantity": ["elastic constant C₁₁, elastic constant C₁₂, elastic constant C₁₃, elastic constant C₃₃, elastic constant C₄₄, elastic constant C₆₆: r²SCAN0; in the listed cell's axes, as a mean over any domains of the calculated R-3c structure"], "in_general": "The crystal is strained slightly along each independent direction, in the hybrid that relaxed it and its own magnetic order. Each cell's atoms are relaxed on a coarse k-mesh, and r²SCAN's change of stress on a fine one corrects for that, except in a magnetic or correlated insulator, or where a strain nearly closes r²SCAN's gap. The moduli are Hill's means at 0 K. The DFT code relaxes the crystal and each strained cell's atoms, and gives the stresses. Our own scripts combine them and fit the constants."}, "caution": "Some of these results are doubtful; see the notes after them.", "structure": {"cell": {"a": 6.971, "c": 8.448}, "sites": [["Cr", "18e", 0.272, 0, 0.25], ["Si", "6b", 0, 0, 0]], "relaxed_in": "r²SCAN0", "starting_structure": "a measured one from the Crystallography Open Database"}, "values": {"bulk_modulus_in_GPa": 108, "shear_modulus_in_GPa": 74, "Young's_modulus_in_GPa": 181}, "notes_on_the_results": {"notes": ["The DFT code strained the relaxed crystal in r²SCAN0. Its largest moment is 3.44 μB. Its stresses are corrected for a coarse k-mesh by runs of r²SCAN. r²SCAN has next to no gap there, so that correction is rough. With unscreened exchange a metal's shear constants may be further off. HSE06 is poor for d metals. In a magnetic alloy or element, r²SCAN0 has several states of the d orbitals, and one of lower symmetry may lie below this one. In our tests in HSE06 one did in four of eight such metals, by 0.04 to 0.21 eV per atom.", "Elastic constants in GPa (atoms relaxed under strains of about 2%, x along a and y in the plane of a and b): C₁₁ = 209, C₁₂ = 68.7, C₁₃ = 35.5, C₃₃ = 278, C₄₄ = 62.8, C₁₄ = −5.0.", "A polycrystal, by Hill's mean: bulk modulus 108 GPa, shear modulus 74.2 GPa, Young's modulus 181 GPa, Poisson's ratio 0.22.", "With 175 k-points on the coarse mesh in place of 108, the bulk and shear moduli are 108 and 74.3 GPa, and single strains' stiffnesses move by up to 1%.", "Held at the hybrid's lattice and not its own, and with its atoms relaxed, r²SCAN gives a bulk modulus of 64.3 GPa and a shear modulus of 62.5 GPa."], "on_the_method": {"caveats": ["The DFT code strained the relaxed crystal in r²SCAN0. Its largest moment is 3.44 μB. Its stresses are corrected for a coarse k-mesh by runs of r²SCAN.", "With 175 k-points on the coarse mesh in place of 108, the bulk and shear moduli are 108 and 74.3 GPa, and single strains' stiffnesses move by up to 1%.", "r²SCAN has next to no gap there, so that correction is rough. With unscreened exchange a metal's shear constants may be further off. HSE06 is poor for d metals. In a magnetic alloy or element, r²SCAN0 has several states of the d orbitals, and one of lower symmetry may lie below this one. In our tests in HSE06 one did in four of eight such metals, by 0.04 to 0.21 eV per atom."]}}, "run_times": {"this_calculation": ["r²SCAN relaxation in a fixed cell for the elastic constants, 5 runs (8 atoms, 14×14×14 k-mesh, spin-polarised): from 5.6 min (4 steps) to 14 min (5 steps) on 16 vCPUs, summing to 51 min.", "r²SCAN0 relaxation in a fixed cell for the elastic constants, 5 runs (8 atoms, 108 k-points, spin-polarised): from 5.1 min to 16 min (both of those: 5 steps) on 16 vCPUs, summing to 47 min.", "r²SCAN single point for the elastic constants, 9 runs (8 atoms, spin-polarised): from 15 s (108 k-points) to 44 s (175 k-points) on 4 vCPUs (AMD EPYC), summing to 5.2 min.", "r²SCAN single point for the elastic constants, 5 runs (8 atoms, 14×14×14 k-mesh, spin-polarised): 75 s to 4.2 min each on 16 vCPUs, summing to 15 min.", "r²SCAN0 single point for the elastic constants, 4 runs (8 atoms, 175 k-points, spin-polarised): 6.2 to 65 min each on 16 vCPUs, summing to 88 min.", "Together these used 54 vCPU-hours."]}}